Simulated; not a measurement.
{"formula": "BiMnO4", "space_group": "I4_1md", "property": "plasma frequency and Fermi velocity", "method": {"name": "r²SCAN+U (U = 1.7 eV on Mn)", "program": "The DFT code and BoltzTraP2 26.3.1", "known_error": "In our tests on 28 metals, its plasma frequencies missed the measured ones by 13% in the median and were mostly too high, most of all in the magnets Fe and FeSn, at 1.7 and 2.6 times the measured."}, "notes": ["BoltzTraP2 interpolated the bands from 138 irreducible k-points. The sums over the Fermi surface are at 300 K, without spin–orbit coupling. The plasma frequency is Drude's, unscreened. All electrons are taken to have one mean free path λ, which isn't calculated. Correlations that make electrons heavier are left out.", "These figures depend on the U, and this method can leave a real Mott insulator metallic.", "These are the figures of the magnetic order that is given, and can change much with that order.", "The remaining notes are on the crystal's structure and ground state.", "r²SCAN+U can choose the wrong magnetic order, or give one to a crystal that really has none."], "caution": "The crystal's structure or ground state is in some doubt; see the notes after the results.", "structure": {"cell": {"a": 6.835, "c": 6.285}, "sites": [["Mn", "4a", 0, 0, 0], ["Bi", "4a", 0, 0, 0.4889], ["O", "8b", 0, 0.1886, 0.7573], ["O", "8b", 0, 0.1915, 0.2268]], "relaxed_in": "r²SCAN+U (U = 1.7 eV on Mn)", "starting_structure": "a guess, made by putting other elements into a structure that a learned potential had relaxed, and scaling its cell"}, "values": {"plasma_frequency_eV": 1.51, "rms_fermi_velocity_1e5_m_per_s": 2.83, "resistivity_times_mean_free_path_1e-16_ohm_m2": 73.1, "lowest_plasma_frequency_eV": 1.42, "highest_plasma_frequency_eV": 1.69, "resistivity_times_mean_free_path_along_best_axis_1e-16_ohm_m2": 66.7, "resistivity_times_mean_free_path_along_worst_axis_1e-16_ohm_m2": 76.8, "spin_polarisation_of_current_percent": -14}, "ground_state": {"method": "r²SCAN+U", "program": "dft", "energy_above_hull_meV_per_atom": 135, "magnetic_order": "ferromagnetic", "kind_of_order_is_decided_in_this_method": false}, "notes_on_the_results": {"notes": ["The plasma frequency is 1.42 eV in the ab plane and 1.69 along c, with a root mean square of 1.51.", "The resistivity times λ is 76.8 × 10⁻¹⁶ Ω m² in the ab plane and 66.7 along c, with a harmonic mean of 73.1.", "The mean plasma frequency is 0.99 eV for the majority spin and 1.14 eV for the minority spin, which add in squares. In these sums the two spins have 0.12 and 0.02 states per eV and atom, with root-mean-square velocities of 2.00 and 5.73 × 10⁵ m/s. With one relaxation time, the current's spin polarisation is 14%, in favour of the minority spin.", "The remaining notes are on the crystal's structure and ground state.", "The crystal comes out as a metal with its U, which suits insulators: a U favours moments, and an order of charges or orbitals that would open a gap can be missed."]}, "run_times": {"this_property": ["r²SCAN+U single point with band energies, 3 runs (12 atoms, 576 k-points, spin-polarised): from 21 s (bands at 59 k-points) to 34 s (bands at 320 k-points) on 16 vCPUs (AMD EPYC), summing to 83 s.", "BoltzTraP2, band interpolation and Boltzmann transport, 2 runs (12 atoms, 5 bands): 4 s (59 irreducible k-points) and 4 s (138 irreducible k-points) on 4 vCPUs (AMD EPYC).", "Together these used 23 vCPU-minutes."]}}